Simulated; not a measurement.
{"formula": "Ca(NH2)2", "space_group": "P2_1/c", "property": "band gap", "method": {"name": "HSE06, without phonons or spin–orbit coupling, but for the values that name the coupling", "program": "dft"}, "notes": ["Coordinates of k are in the reciprocal axes of the conventional cell."], "structure": {"cell": {"a": 6.344, "b": 7.196, "c": 6.263, "beta": 110.01}, "sites": [["Ca", "4e", 0.2501, 0.122, 0.0024], ["N", "4e", 0.0045, 0.643, 0.2778], ["N", "4e", 0.4729, 0.1144, 0.7512], ["H", "4e", 0.0396, 0.5922, 0.1415], ["H", "4e", 0.1266, 0.7407, 0.3429], ["H", "4e", 0.3909, 0.6838, 0.7603], ["H", "4e", 0.4279, 0.0275, 0.6139]], "relaxed_in": "r²SCAN", "starting_structure": "a calculated one from the Materials Project"}, "values": {"band_gap_eV": 4.19, "gap_type": "indirect", "valence_top_at": "zone-boundary point k = (0.5, 0, −0.5)", "conduction_bottom_at": "Γ", "least_direct_gap_eV": 4.37, "least_direct_gap_at": "Γ", "band_gap_with_spin_orbit_eV": 4.19}, "ground_state": {"method": "r²SCAN", "program": "dft", "energy_above_hull_meV_per_atom": 0, "band_gap_eV": 3.21, "magnetic_order": "none"}, "notes_on_the_results": {"notes": ["Spin–orbit coupling doesn't change the gap in r²SCAN on this structure, and so is taken not to change HSE06's."], "on_the_method": {"known_error": "In our tests on crystals other than halides to which it gave 4 to 6 eV, HSE06 missed 14 measured band gaps by 0.4 eV on average, nearly always too narrow, and 28 edges of absorption by as much, either way."}}, "run_times": {"this_property": ["HSE06 single point with band energies (28 atoms, 3×3×3 k-mesh, bands at 7 k-points): 19 s on 16 vCPUs (AMD EPYC).", "r²SCAN+SOC single point with band energies (28 atoms, 40 k-points, with a search for the band edges over many further k-points): 12 s on 16 vCPUs (AMD EPYC).", "Together these used 8.3 vCPU-minutes.", "Of these, the runs added for a study of the band edges with spin–orbit coupling (methods run: r²SCAN+SOC) used 3.2 vCPU-minutes.", "A calculation may also rest on runs that weren't added for it."]}}